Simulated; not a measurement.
{"formula": "EuOCl", "space_group": "P4/nmm", "property": "plasma frequency and Fermi velocity", "method": {"name": "r²SCAN", "program": "The DFT code and BoltzTraP2 26.3.1", "known_error": "In our tests on 28 metals, its plasma frequencies missed the measured ones by 13% in the median and were mostly too high, most of all in the magnets Fe and FeSn, at 1.7 and 2.6 times the measured."}, "notes": ["BoltzTraP2 interpolated the bands from 450 irreducible k-points. The sums over the Fermi surface are at 300 K, without spin–orbit coupling. The plasma frequency is Drude's, unscreened. All electrons are taken to have one mean free path λ, which isn't calculated. Correlations that make electrons heavier are left out.", "r²SCAN puts europium's filled 4f states too high, so the real crystal may be a semiconductor, with no Fermi surface.", "These are the figures of the magnetic order that is given, and can change much with that order.", "The remaining notes are on the crystal's structure and ground state.", "r²SCAN can make the volume of a compound of divalent Eu 5% too small. It also binds trivalent Eu too weakly, by about 0.6 eV for each Eu atom beyond its usual error, in our test against measurement.", "r²SCAN can choose the wrong magnetic order in a metal."], "caution": "Some of these results are doubtful; see the notes after them.", "values": {"plasma_frequency_eV": 0.42, "rms_fermi_velocity_1e5_m_per_s": 0.77, "resistivity_times_mean_free_path_1e-16_ohm_m2": 243, "lowest_plasma_frequency_eV": 0.07, "highest_plasma_frequency_eV": 0.52, "resistivity_times_mean_free_path_along_best_axis_1e-16_ohm_m2": 164, "resistivity_times_mean_free_path_along_worst_axis_1e-16_ohm_m2": null, "spin_polarisation_of_current_percent": 100}, "structure": {"origin_choice": 2, "cell": {"a": 3.929, "c": 6.919}, "sites": [["Eu", "2c", 0.25, 0.25, 0.1734], ["O", "2a", 0.75, 0.25, 0], ["Cl", "2c", 0.25, 0.25, 0.6329]], "relaxed_in": "r²SCAN", "starting_structure": "a measured one from the Crystallography Open Database"}, "ground_state": {"method": "r²SCAN", "program": "dft", "energy_above_hull_meV_per_atom": 0, "magnetic_order": "ferromagnetic", "kind_of_order_is_decided_in_this_method": false}, "notes_on_the_results": {"notes": ["The plasma frequency is 0.52 eV in the ab plane and 0.07 along c, with a root mean square of 0.42.", "The resistivity times λ is 164 × 10⁻¹⁶ Ω m² in the ab plane and 5700 along c, with a harmonic mean of 243. A product of over 999 isn't given as a value, since it is only rough, and the k-mesh's noise can make it far too low.", "The mean plasma frequency is 0.42 eV for the majority spin and 0.00 eV for the minority spin, which add in squares. In these sums the two spins have 0.21 and 0.00 states per eV and atom. With one relaxation time, the current's spin polarisation is 100%, in favour of the majority spin.", "A plasma frequency under 0.2 eV may be mostly the k-mesh's noise.", "In this method it has few carriers, whose number rests on a slight overlap of the bands, so these figures are only rough.", "The remaining notes are on the crystal's structure and ground state.", "Its Eu has a moment of about 6 μB, which marks it as trivalent, or nearly so. The real trivalent ion has no moment in its ground state, since its orbital moment, which is left out here, cancels its spin. r²SCAN also puts its one empty majority-spin 4f level at or just above the Fermi level, which closes any real gap or makes it far too narrow.", "The magnetic order is undecided, since the lowest states are too close to rank with confidence.", "r²SCAN puts europium's filled 4f states too high, which often closes a gap, and then makes its magnetic order unreliable. In that functional the crystal's electrons nearly fill whole bands, so the real one may well be a semiconductor."]}, "run_times": {"this_property": ["r²SCAN single point with band energies (6 atoms, 800 k-points, bands at 84 k-points, spin-polarised): 15 s on 4 vCPUs (AMD EPYC).", "r²SCAN single point with band energies, 4 runs (6 atoms, 800 k-points, spin-polarised): from 12 s (bands at 320 k-points) to 14 s (bands at 450 k-points) on 16 vCPUs (AMD EPYC), summing to 51 s.", "BoltzTraP2, band interpolation and Boltzmann transport, 3 runs (6 atoms, 5 bands): from 3 s (84 irreducible k-points) to 5 s (450 irreducible k-points) on 4 vCPUs (Intel Xeon), summing to 12 s.", "Together these used 15 vCPU-minutes."]}}